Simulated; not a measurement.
{"formula": "CaAlSiO4F", "space_group": "C2/c", "property": "point defect", "of": {"defect": "Co on Al's site"}, "method": {"name": "r²SCAN supercell at one k-point, searched from several starting structures in PBEsol, corrected for its size, and set against HSE06's band edges", "program": "VASP 6.6.1, with our DFT code for the band edges and the permittivity, and pydefect 0.10.1 for the correction", "known_error": "Twenty-nine levels of Ti to Cu, nearly all in tetrahedral semiconductors, were 0.2 eV from measured ones on average, but both in gaps of over 3.5 eV were 0.8 too high; formation energies were 0.5 eV off for Schottky and Frenkel pairs, nearly all in halides, and a like calculation of neutral oxygen vacancies was 0.8 eV off."}, "notes": ["Charges from +2 to −2 were calculated, in a supercell of 80 atoms whose images lie 9.8 Å apart. There, at one mean-value k-point, away from Γ, VASP relaxed 24 defect structures with PBEsol, and then, with r²SCAN, the best at each charge that the defect held. A relaxation stops, often at its first step in the second functional, once it is predicted to gain under 4 meV more in the first or 8 meV in the second, and that gain is counted. One that runs out of steps may have up to 50 meV left. The size correction (after Kumagai and Oba) uses a static permittivity of 7.2 to 12.4 by axis.", "Where Co has a partly filled d or f shell, its levels are less sure, since r²SCAN misplaces such a shell.", "An electron that might trap itself beside it wasn't sought. Only the nearest neighbours are listed, so longer bonds may be left out. HSE06 often makes so wide a gap too narrow, by a few tenths of an eV or, in the widest, by over 2 eV, so levels may lie further from one edge or both than is given, and one just inside the true gap may be missed. The edges' error also passes into the formation energies of charged states, and of those with a shallow or localised carrier.", "The remaining notes are on the crystal's structure and ground state.", "The gap in r²SCAN is typically 20 to 30% too narrow, by our tests."], "caution": "Some of these results are doubtful; see the notes after them.", "values": {"host_band_gap_eV": 7.27, "stable_charges": [1, 0, -1, -2], "further_charges_may_be_stable": true, "transition_levels": [{"charges": "+1/0", "above_valence_band_eV": 1.1, "below_conduction_band_eV": 6.17}, {"charges": "0/-1", "above_valence_band_eV": 2.99, "below_conduction_band_eV": 4.28}, {"charges": "-1/-2", "above_valence_band_eV": 6.34, "below_conduction_band_eV": 0.93}], "formation_energy_with_fermi_level_at_valence_band_top_eV": {"+1": 0.17, "0": 1.27, "-1": 4.26, "-2": 10.61}, "formation_energy_with_fermi_level_in_mid_gap_eV": 0.63, "growth_for_these_energies": {"favours_the_defect": "most", "chemical_potentials_from_elements_at_0_K_eV": {"Co": -1.72, "Al": -6.66}, "in_equilibrium_with": ["O₂ gas at 1000 K and 1 bar", "solid CaF₂ from the Materials Project", "solid SiO₂ from the Materials Project", "solid Ca₃Al₂Si₃O₁₂ from the Materials Project", "solid Co₃O₄ from the Materials Project"]}, "unpaired_electrons": {"+1": 1, "0": 0, "-1": 3, "-2": 2}, "capture_of_a_carrier": {"charge_before": 1, "captures": "electron", "zero_phonon_line_eV": 6.17, "relaxation_energy_eV": 0.82, "mean_phonon_energy_meV": 93, "huang_rhys_factor": 8.8, "classical_barrier_to_nonradiative_capture_eV": 8.77, "emission_peak_if_radiative_eV": 5.35, "emission_width_at_300_K_eV": 0.67}}, "structure": {"cell": {"a": 6.445, "b": 8.503, "c": 6.923, "beta": 114.81}, "sites": [["Ca", "4e", 0, 0.3356, 0.25], ["Al", "4a", 0, 0, 0], ["Si", "4e", 0, 0.6855, 0.25], ["O", "8f", 0.0981, 0.2054, 0.6113], ["O", "8f", 0.196, 0.4345, 0.9075], ["F", "4e", 0, 0.0676, 0.25]], "relaxed_in": "r²SCAN", "starting_structure": "a measured one from the Crystallography Open Database"}, "ground_state": {"method": "r²SCAN", "program": "our DFT code", "energy_above_hull_meV_per_atom": 0, "magnetic_order": "none"}, "notes_on_the_results": {"notes": ["Aligned by the mean electrostatic potential, HSE06's valence-band top lies 0.85 eV below r²SCAN's, and its conduction-band bottom 0.23 eV above r²SCAN's, whose gap is 6.18 eV with the supercell's settings. Unless it is said below, a deep level stays put while those edges move, so its depth changes by that edge's shift.", "It isn't clear whether one of its orbitals shifts with a band edge from r²SCAN to HSE06, which leaves its level (+2/+1) unsettled.", "At a charge of 0, it has 2 F at 1.84 Å and 4 O at 1.92 Å, where Al had 2 F at 1.82 Å and 4 O at 1.87 to 1.91 Å. At a charge of −1, with three unpaired electrons and 91% of the atoms' spin on one Co, it has 2 F at 1.97 Å and 4 O at 2.04 to 2.07 Å, where Al had 2 F at 1.82 Å and 4 O at 1.87 to 1.91 Å. At a charge of +1, with one unpaired electron and 68% of the atoms' spin on one Co, it has 2 F at 1.82 Å and 4 O at 1.86 to 1.89 Å, where Al had 2 F at 1.82 Å and 4 O at 1.87 to 1.91 Å. At a charge of +2, it has 2 F at 1.83 Å and 4 O at 1.87 to 1.90 Å, where Al had 2 F at 1.82 Å and 4 O at 1.87 to 1.91 Å. At a charge of −2, with two unpaired electrons and 94% of the atoms' spin on one Co, it has 2 F at 2.01 Å and 4 O at 2.13 to 2.22 Å, where Al had 2 F at 1.82 Å and 4 O at 1.87 to 1.91 Å.", "At a charge of +1 the defect can capture an electron from the conduction-band bottom, which frees 6.17 eV. The atoms then move, by 1.2 amu^½ Å in mass-weighted distance, and give 0.82 eV to phonons, so the emission peaks at 5.35 eV. Of that relaxation, 0.48 eV is the correction for the cell's size, mostly for the ions' polarisation beyond it. The motion and its forces are only those within the cell. By the forces that set off that motion, the phonons' mean energy is 93 meV, and so the Huang–Rhys factor is 8.8. That makes the band 0.65 eV wide at half its height in the cold, and 0.67 eV at 300 K. The two states' parabolas cross 8.8 eV up, which is the classical barrier to capture without light. Any error in HSE06's gap passes into these energies. Stiff modes rule the phonons' mean energy, so the Huang–Rhys factor is a lower bound. This isn't the light of a transition within Co's own d or f shells, which wasn't calculated. In our tests in GaN, this method's emission peaks were 0.15 to 0.9 eV too low.", "At a charge of +2, but for the move of the valence-band top to HSE06's, holes are bound hardly more deeply than in the perfect crystal, if at all, and may lie on the host. So that charge isn't counted. Whether a charge more positive than +1 is stable isn't known, since that turns on an energy that this method can't give.", "These numbers aren't settled, and are only for information. With the Fermi level at the valence-band top, the formation energy came out at 0.15 eV at a charge of +2. Counted from the valence-band top, the runs put the level (+2/+1) at 0.02 eV.", "F₂ and O₂ are taken as no richer than at 1000 K and 1 bar, and all else is at 0 K. With the Fermi level less than 3.00 eV below the conduction-band bottom its energy is below zero, so it would form until it had pushed the Fermi level back."]}, "run_times": {"this_property": ["Our DFT code, r²SCAN single point (16 atoms, 63 k-points): 8 s on 4 vCPUs (AMD EPYC).", "Our DFT code, HSE06 single point (16 atoms, 30 k-points): 19 s on 16 vCPUs (AMD EPYC).", "Our DFT code, r²SCAN single point with band energies (16 atoms, 135 k-points, bands at 4 k-points): 17 s on 4 vCPUs (AMD EPYC).", "Our DFT code, r²SCAN DFPT Γ-point phonons, permittivity and Born charges with their ground state (16 atoms, 63 k-points, further k-points of its own for the field's response): 32 s on 16 vCPUs (AMD EPYC).", "pydefect, finite-size charge corrections, 29 runs: 2 to 4 s each on 4 vCPUs, summing to 81 s.", "Its runs, timed or not, include those on the perfect crystal, and any on an element, but not those behind its hull of competing phases."]}}